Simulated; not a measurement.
{"formula": "SrCa7Mn7TiO24", "space_group": "R3m", "property": "relaxed structure and formation energy", "method": {"name": "r²SCAN+U (U = 1.7 eV on Mn and 1.4 eV on Ti)", "program": "dft", "known_error": "On oxides and halides with a U in our tests, it missed measured formation enthalpies by 0.03 eV per atom and volumes by 1% on average. Its competing phases and elements may have used any of our builds. Put on one zero, their energies agreed within 0.13 meV per atom in nine of ten, but about one magnetic run in fifty ended in another state."}, "notes": ["A learned potential took the relaxation's first steps, and DFT finished it. No distortion of lower symmetry was looked for, except any that an order of spins or orbitals brings, so the crystal may be unstable against one.", "The hull is built from a list of measured and predicted phases of these elements, in the same method. Most of those were relaxed by a learned potential and then loosely by DFT, which in a few left the potential's cell as it was.", "The energies of the metals with a U, and of O₂, F₂ and Cl₂, each have a shift that is fitted to measured formation enthalpies.", "A label such as Ca1 counts that element's sites, in the structure's order.", "The formation energy is relative to fcc Sr (ferromagnetic in r²SCAN, unlike the real metal; the moments lower that metal by about 8 meV per Sr atom), fcc Ca, Mn's fitted energy, Ti's fitted energy and O₂'s fitted energy.", "In our tests on oxides, the gap in r²SCAN with a U missed measured ones by 0.5 eV on average, and was about as often too wide as too narrow.", "r²SCAN+U can choose the wrong magnetic order, or give one to a crystal that really has none."], "caution": "Some of these results are doubtful; see the notes after them.", "values": {"formation_energy_eV_per_atom": -2.609, "energy_above_hull_meV_per_atom": 59, "band_gap_eV": 0.91, "density_g_per_cm3": 4.65, "volume_Å3_per_atom": 10.57, "magnetic_order": "ferrimagnetic", "kind_of_order_is_decided_in_this_method": true, "net_moment_μB_per_formula_unit": 3.0, "dimensions_of_bonding": 3, "is_polar": true, "nearest_neighbours_Å": {"Mn–O": 1.84, "Ti–O": 1.9, "Ca–O": 2.6, "Sr–O": 2.68}, "neighbours": {"Sr": "12 O (9 at 2.68 and 3 at 2.69 Å) [SrO₁₂ cuboctahedron]", "Ca1, Ca2 and Ca3": "12 O at 2.60 to 2.68 Å [CaO₁₂ cuboctahedron]", "Mn1, Mn2 and Mn3": "6 O at 1.84 to 1.89 Å [MnO₆ octahedron]", "Ti": "6 O (3 at 1.90 and 3 at 1.92 Å) [TiO₆ octahedron]", "O1 and O5": "2 Mn at 1.88 to 1.89 Å (179° apart), 3 Ca at 2.60 to 2.66 Å and 1 Sr at 2.68 Å", "O2": "1 Mn at 1.84 Å, 1 Ti at 1.90 Å (Mn–O–Ti 180°) and 4 Ca (3 at 2.67 and 1 at 2.68 Å)", "O3": "1 Mn at 1.85 Å, 1 Ti at 1.92 Å (Mn–O–Ti 179°), 3 Ca (1 at 2.65 and 2 at 2.67 Å) and 1 Sr at 2.69 Å", "O4 and O6": "2 Mn at 1.87 Å (180° apart) and 4 Ca at 2.62 to 2.66 Å"}, "shortest_distances_of_other_pairs_Å": {"Ca–Mn": 3.21, "Sr–Mn": 3.25, "Ca–Ti": 3.26, "Sr–Ti": 3.28, "Ca–Ca": 3.72, "Sr–Ca": 3.73, "Mn–Ti": 3.74, "Mn–Mn": 3.74}, "lowest_mixture_of_other_formulas": [{"formula": "Ca2Mn3O8", "space_group": "C2/m", "share_of_atoms": 0.542, "formation_energy_eV_per_atom": -2.432, "structure_is_from": "the Materials Project"}, {"formula": "Ca2MnO4", "space_group": "I4_1/acd", "share_of_atoms": 0.292, "formation_energy_eV_per_atom": -2.784, "structure_is_from": "the Materials Project"}, {"formula": "Sr3MnTi2O9", "space_group": "P-3m1", "share_of_atoms": 0.125, "formation_energy_eV_per_atom": -3.16, "structure_is_from": "Alexandria"}, {"formula": "CaTiO3", "space_group": "Pnma", "share_of_atoms": 0.042, "formation_energy_eV_per_atom": -3.455, "structure_is_from": "the Materials Project"}], "energy_above_that_mixture_meV_per_atom": 59}, "structure": {"cell": {"a": 10.612, "c": 13}, "sites": [["Sr", "3a", 0, 0, -0.0009], ["Ca", "3a", 0, 0, 0.4959], ["Ca", "9b", 0.1653, 0.8347, 0.3307], ["Ca", "9b", 0.1678, 0.8322, 0.8321], ["Mn", "3a", 0, 0, 0.2489], ["Mn", "9b", 0.1662, 0.8338, 0.581], ["Mn", "9b", 0.1672, 0.8328, 0.0817], ["Ti", "3a", 0, 0, 0.7467], ["O", "9b", 0.0843, 0.9157, 0.1669], ["O", "9b", 0.0845, 0.9155, 0.6628], ["O", "9b", 0.2479, 0.7521, 0.4981], ["O", "9b", 0.2504, 0.7496, 0.9986], ["O", "18c", 0.0004, 0.2532, 0.9983], ["O", "18c", 0.0844, 0.4174, 0.1646]], "relaxed_in": "r²SCAN+U (U = 1.7 eV on Mn and 1.4 eV on Ti)", "before_relaxation": {"source": "a calculated one from the Materials Project", "space_group": "R3m", "cell": {"a": 10.813, "c": 13.248}, "sites": [["Sr", "3a", 0, 0, 0], ["Ca", "3a", 0, 0, 0.4959], ["Ca", "9b", 0.1652, 0.8348, 0.3307], ["Ca", "9b", 0.1681, 0.8319, 0.8323], ["Mn", "3a", 0, 0, 0.2489], ["Mn", "9b", 0.1663, 0.8337, 0.5811], ["Mn", "9b", 0.167, 0.833, 0.0817], ["Ti", "3a", 0, 0, 0.7469], ["O", "9b", 0.0844, 0.9156, 0.1671], ["O", "9b", 0.0842, 0.9158, 0.6634], ["O", "9b", 0.2481, 0.7519, 0.4975], ["O", "9b", 0.2502, 0.7498, 0.9984], ["O", "18c", 0, 0.2534, 0.9982], ["O", "18c", 0.0837, 0.417, 0.1648]]}}, "notes_on_the_results": {"notes": ["Through its 12 O, Sr shares faces with 6 Ca, 7 Mn and 1 Ti, and corners with 12 Ca. Through its 12 O, Ca1 shares faces with 6 Ca, 7 Mn and 1 Ti, and corners with 12 Ca. Through its 12 O, Ca2 shares faces with 6 Ca, 7 Mn and 1 Ti, and corners with 4 Sr and 8 Ca. Through its 12 O, Ca3 shares faces with 2 Sr, 4 Ca, 7 Mn and 1 Ti, and corners with 12 Ca. Through their 6 O, Mn1 and Mn3 each share faces with 1 Sr and 7 Ca, and corners with 6 Mn (Mn–O–Mn 179 to 180°). Through its 6 O, Mn2 shares faces with 1 Sr and 7 Ca, and corners with 4 Mn (Mn–O–Mn 179 to 180°) and 2 Ti. Through its 6 O, Ti shares faces with 1 Sr and 7 Ca, and corners with 6 Mn.", "No other structure of this formula was found to lie lower.", "Occupations of the d shells' natural orbitals, out of 1 for each spin, with U = 1.7 eV on Mn and 1.4 eV on Ti: Mn1, majority 0.99 × 3, 0.44 × 2 and minority 0.31 × 2, 0.17 × 3; Mn2, majority 0.99 × 3, 0.45, 0.44 and minority 0.33, 0.31, 0.17, 0.16 × 2; Mn3, majority 0.99 × 3, 0.45, 0.44 and minority 0.31 × 2, 0.17 × 3; Ti, 0.29 × 2, 0.20 × 3 in both spins.", "Whether the band gap is direct is left open, since the calculated cell is nearly 8 copies of a smaller one, whose bands it folds together."]}, "run_times": {"relaxation_and_ground_state": ["The learned potential PET-OMat, first guess at the structure, which DFT may not use (40 atoms): 13 s on 4 vCPUs (Intel Xeon).", "r²SCAN+U single point, 6 runs (40 atoms, 3×3×3 k-mesh, spin-polarised): 60 s to 4.5 min each on 4 vCPUs (Intel Xeon), summing to 16 min.", "r²SCAN+U single point, 33 runs: from 13 s (40 atoms, 80 k-points, light settings) to 2.5 min (80 atoms, 50 k-points, spin-polarised, light settings) on 16 vCPUs, summing to 31 min.", "r²SCAN+U search for the lowest filling of the orbitals (40 atoms, 2×2×2 k-mesh, spin-polarised, light settings): 3.4 min on 4 vCPUs (Intel Xeon).", "r²SCAN+U relaxation, 3 runs (40 atoms, spin-polarised): from 21 s (3×3×3 k-mesh, 6 steps) to 95 s (108 k-points, 7 steps) on 16 vCPUs, summing to 2.8 min.", "r²SCAN+U single point with band energies, 2 runs (40 atoms, 108 k-points, spin-polarised): 23 s (bands at 3 k-points) and 2.0 min (bands at 50 k-points) on 16 vCPUs.", "Together these used 11 vCPU-hours."]}}